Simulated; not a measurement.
{"formula": "Ag2CdSiSeS3", "space_group": "Cm", "property": "Seebeck coefficient against doping and temperature", "of": {"carriers": "electrons"}, "method": {"name": "Boltzmann equation at a constant relaxation time, on r²SCAN's bands with spin–orbit coupling", "program": "The DFT code and BoltzTraP2 26.3.1"}, "notes": ["BoltzTraP2 interpolated the bands from 330 k-points that symmetry leaves distinct, and misses further points near the edges by about 1 meV.", "Each mass is that of one parabolic band with as many electrons and the same conductivity or Seebeck coefficient.", "The values without an axis are for grains of all orientations side by side. In so low a symmetry the axes are the conductivity's principal ones, which are found anew at each doping and temperature.", "While one sign of carrier conducts, the coefficient depends on how the relaxation time changes with energy, and not on its length. The second set of values has scattering in proportion to the density of states, which in doped crystals missed measurements by more, nearly always falling short, and sometimes had the wrong sign.", "The highest power factor is sought among the dopings of 10¹⁷ to 10²¹ per cm³ that give the coefficient the carriers' own sign, and leave the Fermi level within 0.5 eV of the gap.", "Doping only moves the Fermi level in the static crystal's bands, which is crude at 10²¹ per cm³. Phonon drag and polarons are left out, and whether the crystal can be so doped or so heated isn't calculated.", "The remaining notes are on the crystal's structure and ground state.", "r²SCAN puts Cu's and Ag's filled d levels too high, so such a compound's gap is typically 0.6 to 1.1 eV too narrow, and can close."], "caution": "Some of these results are doubtful; see the notes after them.", "values": {"net_doping_per_cm3": [1e+18, 1e+19, 1e+20, 1e+21], "seebeck_coefficient_microvolt_per_K": {"300 K": [-288, -117, -32, null], "600 K": [-380, -192, -63, null], "900 K": [-435, -244, -92, null]}, "seebeck_coefficient_with_scattering_by_density_of_states_microvolt_per_K": {"300 K": [-237, -79, -12, null], "600 K": [-324, -142, -26, null], "900 K": [-376, -186, -43, null]}, "seebeck_coefficient_by_axis_microvolt_per_K": {"best conducting": {"300 K": [-288, -117, -32, null], "600 K": [-379, -192, -63, null], "900 K": [-435, -244, -92, null]}, "second": {"300 K": [-288, -118, -32, null], "600 K": [-380, -193, -63, null], "900 K": [-436, -244, -93, null]}, "third": {"300 K": [-288, -117, -32, null], "600 K": [-379, -192, -63, null], "900 K": [-435, -244, -92, null]}}, "conductivity_over_relaxation_time_1e18_per_ohm_m_s": {"300 K": [0.13, 1.3, 10, null], "600 K": [0.13, 1.2, 9.8, null], "900 K": [0.12, 1.1, 9.5, null]}, "conductivity_over_relaxation_time_by_axis_1e18_per_ohm_m_s": {"best conducting": {"300 K": [0.15, 1.4, 11, null], "600 K": [0.14, 1.4, 11, null], "900 K": [0.13, 1.3, 11, null]}, "second": {"300 K": [0.14, 1.3, 10, null], "600 K": [0.13, 1.2, 10, null], "900 K": [0.12, 1.2, 9.8, null]}, "third": {"300 K": [0.12, 1.1, 8.7, null], "600 K": [0.11, 1.1, 8.5, null], "900 K": [0.1, 0.99, 8.2, null]}}, "undoped_seebeck_coefficient_microvolt_per_K": {"900 K": -487}, "undoped_seebeck_coefficient_with_scattering_by_density_of_states_microvolt_per_K": {"900 K": -661}, "undoped_seebeck_coefficient_by_axis_microvolt_per_K": {"best conducting": {"900 K": -319}, "second": {"900 K": -545}, "third": {"900 K": -654}}, "undoped_conductivity_over_relaxation_time_1e18_per_ohm_m_s": {"900 K": 0.0045}, "undoped_conductivity_over_relaxation_time_by_axis_1e18_per_ohm_m_s": {"best conducting": {"900 K": 0.0052}, "second": {"900 K": 0.0048}, "third": {"900 K": 0.0035}}, "undoped_carriers_of_each_sign_per_cm3": {"900 K": 3.3e+16}, "fermi_level_above_the_conduction_band_bottom_eV": {"300 K": [-0.02, 0.07, 0.33, null], "600 K": [-0.1, 0.04, 0.32, null], "900 K": [-0.2, 0.0, 0.3, null]}, "conductivity_mass_in_electron_masses": {"300 K": [0.21, 0.22, 0.28, null], "600 K": [0.22, 0.23, 0.29, null], "900 K": [0.24, 0.25, 0.3, null]}, "seebeck_mass_in_electron_masses": {"300 K": [0.2, 0.2, 0.23, null], "600 K": [0.21, 0.21, 0.23, null], "900 K": [0.21, 0.22, 0.24, null]}, "highest_power_factor_over_relaxation_time_1e10_W_per_m_K2_s": {"300 K": 1.8, "600 K": 4.9, "900 K": 8.7}, "doping_at_that_power_factor_per_cm3": {"300 K": 7e+18, "600 K": 2e+19, "900 K": 4e+19}, "seebeck_coefficient_at_that_power_factor_microvolt_per_K": {"300 K": -137, "600 K": -134, "900 K": -136}, "gap_of_these_bands_eV": 1.21}, "structure": {"cell": {"a": 8.005, "b": 7.876, "c": 7.055, "beta": 124.02}, "sites": [["Ag", "4b", 0, 0.2284, 0], ["Cd", "2a", 0.4811, 0, 0.4862], ["Si", "2a", 0.9773, 0, 0.4823], ["Se", "2a", 0.321, 0, 0.7285], ["S", "2a", 0.8676, 0, 0.6972], ["S", "4b", 0.3756, 0.2827, 0.2621]], "relaxed_in": "r²SCAN", "starting_structure": "a calculated one from the Open Quantum Materials Database"}, "ground_state": {"method": "r²SCAN", "program": "dft", "energy_above_hull_meV_per_atom": 25, "magnetic_order": "none"}, "notes_on_the_results": {"notes": ["The bands have a gap of 1.21 eV, against a gap of 1.22 eV without spin–orbit coupling.", "Within 0.3 eV of their bottom, the conduction bands have minima at Γ (one valley).", "The undoped values hang on the gap, and the coefficient above all on the assumption that electrons and holes have the same relaxation time. At 900 K they hold only for a perfect crystal, since a real one's defects can outnumber so few carriers. At 300 and 600 K the gap is too wide for the sums to give them.", "A null Seebeck coefficient at one doping is where the Fermi level would lie over 0.5 eV beyond the gap, which wasn't calculated."], "on_the_method": {"known_error": "In our only tests with gaps over 1 eV in r²SCAN, on three oxides and TiCoSb, whose gaps reach 2.2 eV, it fell short of all 14 measured coefficients, typically by a third."}}, "run_times": {"this_property": ["r²SCAN+SOC single point with band energies, 4 runs (8 atoms, 60 k-points): from 13 s (bands at 5 k-points) to 51 s (bands at 181 k-points) on 16 vCPUs (AMD EPYC), summing to 2.0 min.", "BoltzTraP2, band interpolation and Boltzmann transport (8 atoms, 10 bands, 330 irreducible k-points): 17 s on 4 vCPUs (AMD EPYC).", "BoltzTraP2, band interpolation and search for valleys (8 atoms, 10 bands, 330 irreducible k-points): 14 s on 4 vCPUs (AMD EPYC).", "Together these used 34 vCPU-minutes."]}}